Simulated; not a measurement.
{"formula": "Nb14WMn", "space_group": "P4/mmm", "property": "altermagnetism and spin splitting", "method": {"name": "r²SCAN", "program": "dft", "known_error": "Its classing of a given order agreed with a second analysis for all 137 antiferromagnets in our tests, so it is as sure as the calculated order and structure."}, "notes": ["In the calculated order, spins are opposed in all of the Mn–Mn pairs at 6.55 Å and in none at 6.57 Å. The real crystal's pattern can be another.", "The values leave out spin–orbit coupling.", "The remaining notes are on the crystal's structure and ground state.", "r²SCAN can give a metal moments that are too large, or that the real one lacks, and can choose the wrong order."], "values": {"is_altermagnet": false, "largest_spin_moment_within_a_sphere_μB": 3.49}, "structure": {"cell": {"a": 6.554, "c": 6.572}, "sites": [["Nb", "1a", 0, 0, 0], ["Nb", "1c", 0.5, 0.5, 0], ["Nb", "2e", 0, 0.5, 0.5], ["Nb", "2f", 0, 0.5, 0], ["Nb", "8r", 0.2469, 0.2469, 0.2519], ["W", "1b", 0, 0, 0.5], ["Mn", "1d", 0.5, 0.5, 0.5]], "relaxed_in": "r²SCAN", "starting_structure": "a calculated one from the Alexandria database"}, "ground_state": {"method": "r²SCAN", "program": "dft", "energy_above_hull_meV_per_atom": 17, "magnetic_order": "antiferromagnetic"}, "notes_on_the_results": {"notes": ["It isn't an altermagnet, since a translation takes one spin's atoms to the other's, which makes the two spins' bands the same at every k-point. None of the orders that were searched is one."]}}